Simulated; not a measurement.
{"formula": "Ti2Ta2Co", "space_group": "I4/mmm", "property": "relaxed structure and formation energy", "method": {"name": "r²SCAN", "program": "dft", "known_error": "On magnetic metals in our tests, it missed measured formation enthalpies by 0.08 eV per atom and volumes by 2% on average. Its competing phases and elements may have used any of our builds. Put on one zero, their energies agreed within 0.13 meV per atom in nine of ten, but about one magnetic run in fifty ended in another state."}, "notes": ["The values with spin–orbit coupling rest on a further run, with no atom moved and the spins started along c. All the others leave it out.", "The hull is built from a list of measured and predicted phases of these elements, in the same method. Most of those were relaxed by a learned potential and then loosely by DFT, which in a few left the potential's cell as it was.", "In our tests the cohesive energies of 22 transition metals missed by 0.4 eV per atom on average, and a compound carries its elements' errors in proportion.", "The states at the Fermi level are averaged over about 0.1 eV.", "The formation energy is relative to ω-Ti (lower in r²SCAN than its usual form), bcc Ta and ferromagnetic fcc Co (lower in r²SCAN than its usual form).", "Our list of phases has no other structure of this formula, so none was compared.", "r²SCAN puts the magnetic metals Cr, Fe and Co too low in energy beside many of their compounds, so one that has been made can seem unstable, most of all where that element is among its competing phases. In our tests, the formation energies of CoSb, Co₂P, Zr₂Co, HfCo₂, FeGe, FeSi and Cr₃Si lay about 0.1 to 0.2 eV per atom above measured ones, but those of Pt's alloys with Cr or Fe (CrPt₃, FePt, FePt₃ and Fe₃Pt) lay about as far below.", "r²SCAN can give a metal moments that are too large, or that the real one lacks, and can choose the wrong order."], "values": {"formation_energy_eV_per_atom": -0.085, "energy_above_hull_meV_per_atom": 82, "cohesive_energy_eV_per_atom": 6.09, "band_gap_eV": 0.0, "states_at_fermi_level_per_eV_per_atom": 1.04, "unenhanced_sommerfeld_coefficient_mJ_per_K2_per_mol_of_atoms": 2.46, "density_g_per_cm3": 10.74, "volume_Å3_per_atom": 15.98, "magnetic_order": "antiferromagnetic", "kind_of_order_is_decided_in_this_method": true, "net_moment_μB_per_formula_unit": 0.0, "formation_energy_with_spin_orbit_eV_per_atom": -0.092, "band_gap_with_spin_orbit_eV": 0.0, "states_at_fermi_level_with_spin_orbit_per_eV_per_atom": 1.05, "dimensions_of_bonding": 3, "is_polar": false, "nearest_neighbours_Å": {"Ti–Co": 2.65, "Ti–Ta": 2.82}, "neighbours": {"Ti": "4 Co at 2.65 Å, 5 Ta (4 at 2.82 and 1 at 3.52 Å) and 5 Ti (1 at 2.92 and 4 at 3.12 Å)", "Ta": "5 Ti (4 at 2.82 and 1 at 3.52 Å), 8 Ta (4 at 2.83 and 4 at 3.12 Å) and 1 Co at 3.21 Å", "Co": "8 Ti at 2.65 Å, 4 Co at 3.12 Å and 2 Ta at 3.21 Å"}, "lowest_mixture_of_other_formulas": [{"formula": "TiCo", "space_group": "Pm-3m", "share_of_atoms": 0.4, "formation_energy_eV_per_atom": -0.408, "structure_is_from": "the Materials Project"}, {"formula": "Ta", "space_group": "P-42_1m", "share_of_atoms": 0.4, "formation_energy_eV_per_atom": -0.01, "lies_below_the_elements_reference": true, "structure_is_from": "the Materials Project"}, {"formula": "Ti", "share_of_atoms": 0.2}], "energy_above_that_mixture_meV_per_atom": 82}, "structure": {"cell": {"a": 3.123, "c": 16.386}, "sites": [["Ti", "4e", 0, 0, 0.4109], ["Ta", "4e", 0, 0, 0.1961], ["Co", "2a", 0, 0, 0]], "relaxed_in": "r²SCAN", "before_relaxation": {"source": "a guess, made by putting other elements into a known structure and scaling its cell", "space_group": "I4/mmm", "cell": {"a": 3.16, "c": 15.9}, "sites": [["Ti", "4e", 0, 0, 0.4028], ["Ta", "4e", 0, 0, 0.2057], ["Co", "2a", 0, 0, 0]]}}, "notes_on_the_results": {"notes": ["DFT reaches this structure both by itself and after a learned potential has taken the relaxation's first steps. No distortion of lower symmetry was looked for, except any that an order of spins or orbitals brings, so the crystal may be unstable against one."]}, "run_times": {"relaxation_and_ground_state": ["The learned potential PET-OMat, first guess at the structure, which DFT may not use (5 atoms): 7 s on 4 vCPUs (AMD EPYC).", "r²SCAN single point, 9 runs: from 6 s (5 atoms, 675 k-points, light settings) to 21 s (10 atoms, 512 k-points, spin-polarised) on 4 vCPUs (AMD EPYC), summing to 1.8 min.", "r²SCAN single point, 4 runs (spin-polarised, light settings): from 11 s (10 atoms, 400 k-points) to 35 s (20 atoms, 288 k-points) on 16 vCPUs (AMD EPYC), summing to 78 s.", "r²SCAN relaxation, 2 runs (spin-polarised): 16 s (10 atoms, 512 k-points, 5 steps) and 23 s (5 atoms, 576 k-points, 7 steps) on 16 vCPUs (AMD EPYC).", "r²SCAN relaxation (5 atoms, 243 k-points, spin-polarised, 8 steps): 16 s on 4 vCPUs (AMD EPYC).", "r²SCAN single point (5 atoms, 100 k-points, spin-polarised): 8 s on 4 vCPUs (AMD EPYC).", "r²SCAN single point with band energies (10 atoms, 512 k-points, bands at 162 k-points, spin-polarised): 17 s on 16 vCPUs (AMD EPYC).", "r²SCAN single point with density of states (10 atoms, 162 k-points, 1,296-point k-mesh for the density of states, spin-polarised): 15 s on 16 vCPUs (AMD EPYC).", "r²SCAN+SOC single point with density of states (10 atoms, 162 k-points, 1,296-point k-mesh for the density of states): 25 s on 16 vCPUs (AMD EPYC).", "Together these used 56 vCPU-minutes."]}}